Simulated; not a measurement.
{"formula": "AgCu2PSe4", "space_group": "I-42m", "property": "point defect", "of": {"defect": "interstitial H"}, "method": {"name": "DD-RSH-CAM supercell at one k-point, with the atoms held where r²SCAN left them after a search in PBEsol, and corrected for its size", "program": "VASP 6.6.1, with our DFT code for the band gap and the permittivities, and pydefect 0.10.1 for the correction", "known_error": "Hydrogen's levels were 0.13 eV from measured ones on average in eight semiconductors."}, "notes": ["Those differ slightly, which adds to the error of any difference between the runs, and can by itself fail a check.", "Only its likeliest places were calculated, so a lower one may have been missed. Only the nearest neighbours are listed, so longer bonds may be left out.", "The remaining notes are on the crystal's structure and ground state.", "r²SCAN puts Cu's and Ag's filled d levels too high, so such a compound's gap is typically 0.6 to 1.1 eV too narrow, and can close."], "caution": "Some of these results are doubtful; see the notes after them.", "structure": {"cell": {"a": 5.788, "c": 10.389}, "sites": [["Ag", "2a", 0, 0, 0], ["Cu", "4d", 0, 0.5, 0.25], ["P", "2b", 0, 0, 0.5], ["Se", "8i", 0.2214, 0.2214, 0.3693]], "relaxed_in": "r²SCAN", "starting_structure": "a calculated one from the Alexandria database"}, "values": {"host_band_gap_eV": 1.57, "stable_charges": [1, -1], "transition_levels": [{"charges": "+1/-1", "above_valence_band_eV": 0.97, "below_conduction_band_eV": 0.6}]}, "ground_state": {"method": "r²SCAN", "program": "our DFT code", "energy_above_hull_meV_per_atom": 0, "magnetic_order": "none"}, "notes_on_the_results": {"notes": ["Charges from +1 to −1 were calculated, in a supercell of 48 atoms whose images lie 10.5 Å apart. There, at one mean-value k-point, away from Γ, VASP relaxed eleven defect structures with PBEsol, and then, with r²SCAN, the best at each charge that the defect held. A relaxation stops, often at its first step in the second functional, once it is predicted to gain under 4 meV more in the first or 8 meV in the second, and that gain is counted. One that runs out of steps may have up to 50 meV left. The size correction (after Kumagai and Oba) uses a static permittivity of 12.1 to 12.3 by axis, from our DFT code's perturbation theory with r²SCAN. That functional gives this crystal a direct gap of only 0.53 eV, so the permittivity is a rough one, from a coarse k-mesh that avoids the points of high symmetry.", "VASP then ran DD-RSH-CAM on three of the defect's structures and on the perfect cell, with the atoms held. Those are the states that were stable in r²SCAN or might become so, and the hybrid hasn't tested any other charge. The valence-band top is the perfect cell's highest level, moved by r²SCAN's step from its k-point to the true top, and the gap of 1.6 eV is DD-RSH-CAM's by our DFT code. DD-RSH-CAM's share of exact exchange falls from 100% at short range to 9% at long range, which is the inverse of the crystal's electronic permittivity, and is half way between at 0.4 Å. In our tests DD-RSH-CAM gives Cu₂O its measured gap, but makes those of CuCl, CuBr and CuI 0.5 to 0.8 eV too wide.", "As the Fermi level rises through the gap, the defect's charge goes from +1 to −1. (+1/−1) lies 0.97 eV above the valence-band top and 0.60 eV below the conduction-band bottom. It takes more than one electron at once (negative U), and there the charge 0 lies 0.39 eV higher.", "Counting from the valence-band top, the study from r²SCAN's energies, in HSE06's gap of 1.3 eV, has (+1/−1) at 0.64 eV. That puts (+1/−1) 0.61 eV below HSE06's conduction-band bottom.", "At a charge of +1, it has 1 Se at 1.55 Å, and one Ag atom has moved 0.8 Å away from it. At a charge of −1, it has 1 P at 1.43 Å."]}, "run_times": {"this_property": ["Our DFT code, r²SCAN DFPT permittivity and Born charges with their ground state (8 atoms, 245 k-points, further k-points of its own for the field's response): 48 s on 16 vCPUs (AMD EPYC).", "Our DFT code, RPA@r²SCAN dielectric matrix at one q-point with its ground state (8 atoms, 4 k-points, 726 empty bands, 150 eV screening cutoff): 12 s on 16 vCPUs (AMD EPYC).", "Our DFT code, DD-RSH-CAM single point (8 atoms, 5×5×5 k-mesh): 64 s on 16 vCPUs (AMD EPYC).", "Our DFT code, DD-RSH-CAM's screened stand-in single point with band energies (8 atoms, 5×5×5 k-mesh, bands at 4 k-points): 1.8 min on 16 vCPUs (AMD EPYC).", "Our DFT code, r²SCAN single point (8 atoms, 75 k-points): 7 s on 4 vCPUs (AMD EPYC).", "Our DFT code, HSE06 single point with band energies (8 atoms, 5×5×5 k-mesh, bands at 4 k-points): 80 s on 16 vCPUs (AMD EPYC).", "Our DFT code, r²SCAN single point with band energies (8 atoms, 5×5×5 k-mesh, bands at 4 k-points): 10 s on 4 vCPUs (AMD EPYC).", "Our DFT code, r²SCAN DFPT permittivity and Born charges with their ground state (8 atoms, 75 k-points): 11 min on 4 vCPUs (AMD EPYC).", "Our DFT code, r²SCAN DFPT Γ-point phonons with their ground state (8 atoms, 75 k-points): 11 min on 16 vCPUs (AMD EPYC).", "pydefect, finite-size charge corrections, 13 runs: 2 to 3 s each on 4 vCPUs, summing to 34 s.", "Its runs, timed or not, include those on the perfect crystal, and the semilocal search for the defect's structures."]}}